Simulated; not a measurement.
{"formula": "K2HgO2", "space_group": "I4/mmm", "property": "electric field gradients and quadrupole couplings", "method": {"name": "r²SCAN", "program": "dft", "known_error": "These runs use's own PAW data, which differ from the ground state's."}, "notes": ["The gradients are for atoms at rest. Vzz is the tensor's principal value of largest size. A coupling is the size of eQVzz/h, for the isotope's tabulated quadrupole moment Q (Stone, IAEA, INDC(NDS)-0833, 2021).", "Spin–orbit coupling is left out, which can move the gradients at and beside Hg. In our tests it moved some heavy elements' by next to nothing, and Bi's in Bi₂Se₃ by over half.", "We haven't compared a gradient at Hg with measurement, so the known error doesn't cover it.", "The remaining notes are on the crystal's structure and ground state.", "The gap in r²SCAN is typically 20 to 30% too narrow, by our tests."], "values": {"sites": {"K": {"Vzz_1e21_V_per_m2": 2.56, "asymmetry": 0.0, "isotope": "39K", "quadrupole_coupling_size_MHz": 3.74, "highest_NQR_line_MHz": 1.87}, "Hg": {"Vzz_1e21_V_per_m2": -80.2, "asymmetry": 0.0, "Vzz_axis": "along c (towards a neighbouring O)", "isotope": "201Hg", "quadrupole_coupling_size_MHz": 751, "highest_NQR_line_MHz": 375}, "O": {"Vzz_1e21_V_per_m2": 14.2, "asymmetry": 0.0, "isotope": "17O", "quadrupole_coupling_size_MHz": 8.8, "highest_NQR_line_MHz": 2.64}}}, "structure": {"cell": {"a": 3.899, "c": 13.957}, "sites": [["K", "4e", 0, 0, 0.3301], ["Hg", "2a", 0, 0, 0], ["O", "4e", 0, 0, 0.141]], "relaxed_in": "r²SCAN", "starting_structure": "a measured one from the Crystallography Open Database"}, "ground_state": {"method": "r²SCAN", "program": "dft", "energy_above_hull_meV_per_atom": 0, "magnetic_order": "none"}, "run_times": {"this_property": ["r²SCAN single point with electric field gradients (5 atoms, 400 k-points): 17 s on 4 vCPUs (Intel Xeon)."]}}